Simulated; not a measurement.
{"material": "monolayer WSe₂ on AuIn₂(111)", "family": "contacts to monolayer semiconductors", "design": {"channel": "WSe2", "contact": "AuIn2", "face": null}, "system": "monolayer WSe₂ on AuIn₂(111)", "channel": "WSe₂", "contact": "AuIn₂", "contact_structure": "fluorite", "contact_face": "(111)", "method": "One unstrained sheet on a slab of the contact, relaxed in r²SCAN+rVV10 by our DFT code, with 0.1 eV of Gaussian smearing, from a structure that the learned potential PET-MAD had chosen and relaxed. The free sheet's HSE06 band edges, with spin–orbit shifts from r²SCAN in VASP, are placed by the electrostatic potential at the sheet's innermost atoms. The values are the cells' weighted mean.", "check_against_measurements": {"summary": "Against published spectra of 18 monolayers on clean conductors (such as those of Bruix et al.), hole barriers were 0.20 eV off (root mean square, and 0.64 at worst), and the change from one channel to another 0.13 eV off, while three monolayer transistors' electron barriers (Xing et al. and Liu et al.) were 0.16 to 0.63 eV under the calculated ones. The change from one contact to another is much less sure: in those spectra it was 0.23 eV off, no better than predicting no change (0.20), and in devices, mostly of thicker flakes that were calculated as one sheet, it was 0.34 eV off against 0.42, a gain that rests on one laboratory's series, with only 5 of 14 large calculated changes measured at half their size or more. One more measured contact gave no result, as its relaxation didn't settle. A later comparison, with one spectrum each of MoSSe, WSSe, PtTe₂, phosphorene, arsenene and PbI₂ (such as that of Sakano et al.), was worse: their hole barriers were 0.38 eV off (0.73 for phosphorene), and a change of channel 0.41 eV, against 0.73 for predicting none. Beyond those, only the dichalcogenides of Mo and W, PtSe₂, InSe and GaSe were compared. The other properties, the metallic compounds and most of the other contacts weren't.", "properties": {"electron barrier": {"bar": "missed, with an error of 0.23 eV in a change of contact in spectra, against 0.20 for predicting no change, though it met the bar in devices and, over all the spectra, for a change of channel", "least_change_taken_as_resolved": "0.45 eV"}, "hole barrier": {"bar": "missed, with an error of 0.23 eV in a change of contact in spectra, against 0.20 for predicting no change, though it met the bar in devices and, over all the spectra, for a change of channel", "least_change_taken_as_resolved": "0.45 eV"}}, "failed": {"a barrier's change between two contacts, against spectra": "an error in a change of 0.23 eV, against a bar of 0.40 and 0.20 for predicting no change, though it beat that against devices"}}, "limits": "This is an ideal, clean and static contact to an undoped sheet, unlike a metal that is evaporated straight onto one. The free sheet's edges are moved rigidly, which leaves out the contact's screening of the gap and the mixing of their states. Barriers read from transistors can be far lower. Only pure Fe, Co and Ni have spin, and no charge density wave is looked for, though a contact's free top layer can relax into one. The sheet can shift one thin slab's work function by up to about 0.3 eV.", "definitions": "The electron barrier is the sheet's conduction edge less the Fermi level, and the hole barrier the Fermi level less its valence edge. The spacing is between the two facing planes of atoms. The work of separation parts the two without letting either relax.", "free_sheet": {"structure": "2H", "lattice_A": [3.299, 3.299], "ionisation_energy_eV": 5.229, "electron_affinity_eV": 3.48}, "values": {"electron_barrier_eV": 0.76, "hole_barrier_eV": 0.989, "work_function_of_slab_underside_eV": 4.205, "vacuum_level_change_on_adding_sheet_eV": 0.056, "rigid_work_of_separation_J_per_m2": 0.394, "spacing_between_outer_planes_A": 3.002}, "cells": [{"contact_thickness": "9 planes", "contact_strains": [-0.0261, -0.0261], "area_A2": 122.51, "weight": 0.5, "values": {"electron_barrier_eV": 0.793, "hole_barrier_eV": 0.957, "work_function_of_slab_underside_eV": 4.235, "vacuum_level_change_on_adding_sheet_eV": 0.059, "rigid_work_of_separation_J_per_m2": 0.394, "spacing_between_outer_planes_A": 3.001}, "largest_force_eV_per_A": 0.006, "structure_from_learned_potential": {"cell_A": [[-3.299, 11.427, 0.0], [-8.247, -8.57, 0.0], [0.0, 0.0, 30.199]], "symbols": ["W", "Se", "Se", "W", "Se", "Se", "W", "Se", "Se", "W", "Se", "Se", "W", "Se", "Se", "W", "Se", "Se", "W", "Se", "Se", "W", "Se", "Se", "W", "Se", "Se", "W", "Se", "Se", "W", "Se", "Se", "W", "Se", "Se", "W", "Se", "Se", "In", "In", "In", "In", "In", "In", "In", "Au", "Au", "Au", "Au", "Au", "Au", "Au", "In", "In", "In", "In", "In", "In", "In", "In", "In", "In", "In", "In", "In", "In", "Au", "Au", "Au", "Au", "Au", "Au", "Au", "In", "In", "In", "In", "In", "In", "In", "In", "In", "In", "In", "In", "In", "In", "Au", "Au", "Au", "Au", "Au", "Au", "Au", "In", "In", "In", "In", "In", "In", "In"], "positions_A": [[-16.813, -4.242, 21.509], [-16.799, -2.344, 23.184], [-16.819, -2.332, 19.859], [-18.461, -1.387, 21.533], [-18.452, 0.518, 23.199], [-18.461, 0.509, 19.864], [-20.106, 1.465, 21.531], [-20.111, 3.38, 23.181], [-20.106, 3.354, 19.853], [-15.158, -1.381, 21.505], [-15.148, 0.518, 23.171], [-15.167, 0.516, 19.829], [-16.809, 1.462, 21.515], [-16.803, 3.373, 23.176], [-16.802, 3.358, 19.852], [-18.458, 4.318, 21.51], [-18.456, 6.229, 23.173], [-18.458, 6.228, 19.864], [-13.509, 1.468, 21.487], [-13.508, 3.365, 23.165], [-13.501, 3.376, 19.823], [-15.152, 4.32, 21.501], [-15.161, 6.223, 23.179], [-15.14, 6.236, 19.858], [-16.803, 7.186, 21.508], [-16.806, 9.09, 23.173], [-16.803, 9.098, 19.848], [-10.215, 1.466, 21.497], [-10.213, 3.368, 23.17], [-10.218, 3.373, 19.841], [-11.862, 4.327, 21.505], [-11.861, 6.22, 23.193], [-11.856, 6.239, 19.857], [-13.503, 7.184, 21.527], [-13.515, 9.089, 23.192], [-13.496, 9.084, 19.859], [-15.154, 10.043, 21.506], [-15.163, 11.948, 23.164], [-15.154, 11.938, 19.82], [-0.001, -0.005, 17.045], [-2.596, 3.661, 16.969], [-4.468, -0.397, 17.009], [-6.35, -4.492, 16.981], [-5.19, 7.352, 17.011], [-7.074, 3.262, 16.93], [-8.965, -0.81, 16.988], [-4.716, 2.174, 15.947], [-7.289, 5.85, 15.958], [-9.202, 1.775, 15.965], [-2.844, 6.254, 15.993], [-6.589, -1.889, 16.004], [-8.473, -6.005, 15.992], [-2.113, -1.492, 15.985], [-2.356, 1.088, 14.873], [-4.948, 4.761, 14.873], [-6.833, 0.68, 14.873], [-8.718, -3.401, 14.873], [-4.241, -2.993, 14.873], [-9.425, 4.353, 14.873], [-3.063, 8.842, 14.873], [-9.189, 1.768, 13.042], [-8.482, -5.986, 13.042], [-2.121, -1.496, 13.042], [-7.304, 5.85, 13.042], [-2.828, 6.258, 13.042], [-4.712, 2.177, 13.042], [-6.598, -1.904, 13.042], [-2.356, 1.088, 11.966], [-4.948, 4.761, 11.966], [-6.833, 0.68, 11.966], [-8.718, -3.401, 11.966], [-4.241, -2.993, 11.966], [-9.425, 4.353, 11.966], [-3.063, 8.842, 11.966], [0.0, 0.0, 10.894], [-2.592, 3.673, 10.894], [-4.477, -0.408, 10.894], [-6.362, -4.489, 10.894], [-5.184, 7.346, 10.894], [-7.069, 3.265, 10.894], [-8.954, -0.816, 10.894], [-6.833, 0.68, 9.067], [-9.425, 4.353, 9.067], [-3.063, 8.842, 9.067], [-4.948, 4.761, 9.067], [-8.718, -3.401, 9.067], [-2.356, 1.088, 9.067], [-4.241, -2.993, 9.067], [0.0, 0.0, 7.942], [-2.592, 3.673, 7.942], [-4.477, -0.408, 7.942], [-6.362, -4.489, 7.942], [-5.184, 7.346, 7.942], [-7.069, 3.265, 7.942], [-8.954, -0.816, 7.942], [-9.189, 1.768, 7.0], [-8.482, -5.986, 7.0], [-2.121, -1.496, 7.0], [-7.304, 5.85, 7.0], [-2.828, 6.258, 7.0], [-4.712, 2.177, 7.0], [-6.598, -1.904, 7.0]]}, "structure_after_dft": {"cell_A": [[-3.299, 11.427, 0.0], [-8.247, -8.57, 0.0], [0.0, 0.0, 30.199]], "symbols": ["W", "Se", "Se", "W", "Se", "Se", "W", "Se", "Se", "W", "Se", "Se", "W", "Se", "Se", "W", "Se", "Se", "W", "Se", "Se", "W", "Se", "Se", "W", "Se", "Se", "W", "Se", "Se", "W", "Se", "Se", "W", "Se", "Se", "W", "Se", "Se", "In", "In", "In", "In", "In", "In", "In", "Au", "Au", "Au", "Au", "Au", "Au", "Au", "In", "In", "In", "In", "In", "In", "In", "In", "In", "In", "In", "In", "In", "In", "Au", "Au", "Au", "Au", "Au", "Au", "Au", "In", "In", "In", "In", "In", "In", "In", "In", "In", "In", "In", "In", "In", "In", "Au", "Au", "Au", "Au", "Au", "Au", "Au", "In", "In", "In", "In", "In", "In", "In"], "positions_A": [[-16.806, -4.239, 21.602], [-16.801, -2.33, 23.258], [-16.803, -2.341, 19.925], [-18.454, -1.384, 21.59], [-18.452, 0.52, 23.253], [-18.457, 0.517, 19.912], [-20.104, 1.468, 21.588], [-20.116, 3.374, 23.254], [-20.096, 3.375, 19.918], [-15.153, -1.384, 21.582], [-15.145, 0.525, 23.233], [-15.163, 0.512, 19.887], [-16.806, 1.467, 21.579], [-16.798, 3.367, 23.253], [-16.813, 3.377, 19.921], [-18.457, 4.323, 21.604], [-18.456, 6.232, 23.27], [-18.452, 6.232, 19.954], [-13.505, 1.47, 21.548], [-13.501, 3.364, 23.229], [-13.508, 3.382, 19.882], [-15.154, 4.322, 21.581], [-15.146, 6.222, 23.259], [-15.158, 6.233, 19.93], [-16.8, 7.183, 21.608], [-16.798, 9.1, 23.253], [-16.803, 9.078, 19.922], [-10.209, 1.471, 21.57], [-10.218, 3.371, 23.244], [-10.198, 3.382, 19.907], [-11.857, 4.329, 21.569], [-11.854, 6.224, 23.25], [-11.854, 6.239, 19.908], [-13.501, 7.183, 21.591], [-13.508, 9.09, 23.251], [-13.5, 9.082, 19.91], [-15.15, 10.041, 21.574], [-15.161, 11.95, 23.227], [-15.148, 11.94, 19.878], [-0.006, -0.008, 16.954], [-2.589, 3.665, 16.897], [-4.467, -0.409, 16.926], [-6.358, -4.488, 16.904], [-5.183, 7.358, 16.925], [-7.071, 3.265, 16.858], [-8.963, -0.813, 16.913], [-4.71, 2.171, 15.858], [-7.297, 5.857, 15.861], [-9.202, 1.769, 15.862], [-2.837, 6.256, 15.871], [-6.596, -1.895, 15.878], [-8.476, -6.0, 15.874], [-2.118, -1.493, 15.862], [-2.356, 1.088, 14.812], [-4.948, 4.761, 14.812], [-6.833, 0.68, 14.812], [-8.718, -3.401, 14.812], [-4.241, -2.993, 14.812], [-9.425, 4.353, 14.812], [-3.063, 8.842, 14.812], [-9.189, 1.768, 12.983], [-8.482, -5.986, 12.983], [-2.121, -1.496, 12.983], [-7.304, 5.85, 12.983], [-2.828, 6.258, 12.983], [-4.712, 2.177, 12.983], [-6.598, -1.904, 12.983], [-2.356, 1.088, 11.932], [-4.948, 4.761, 11.932], [-6.833, 0.68, 11.932], [-8.718, -3.401, 11.932], [-4.241, -2.993, 11.932], [-9.425, 4.353, 11.932], [-3.063, 8.842, 11.932], [0.0, 0.0, 10.88], [-2.592, 3.673, 10.88], [-4.477, -0.408, 10.88], [-6.362, -4.489, 10.88], [-5.184, 7.346, 10.88], [-7.069, 3.265, 10.88], [-8.954, -0.816, 10.88], [-6.833, 0.68, 9.058], [-9.425, 4.353, 9.058], [-3.063, 8.842, 9.058], [-4.948, 4.761, 9.058], [-8.718, -3.401, 9.058], [-2.356, 1.088, 9.058], [-4.241, -2.993, 9.058], [0.0, 0.0, 7.992], [-2.592, 3.673, 7.992], [-4.477, -0.408, 7.992], [-6.362, -4.489, 7.992], [-5.184, 7.346, 7.992], [-7.069, 3.265, 7.992], [-8.954, -0.816, 7.992], [-9.189, 1.768, 6.931], [-8.482, -5.986, 6.931], [-2.121, -1.496, 6.931], [-7.304, 5.85, 6.931], [-2.828, 6.258, 6.931], [-4.712, 2.177, 6.931], [-6.598, -1.904, 6.931]]}}, {"contact_thickness": "12 planes", "contact_strains": [-0.0261, -0.0261], "area_A2": 122.51, "weight": 0.5, "values": {"electron_barrier_eV": 0.728, "hole_barrier_eV": 1.022, "work_function_of_slab_underside_eV": 4.176, "vacuum_level_change_on_adding_sheet_eV": 0.052, "rigid_work_of_separation_J_per_m2": 0.393, "spacing_between_outer_planes_A": 3.003}, "largest_force_eV_per_A": 0.003, "structure_from_learned_potential": {"cell_A": [[-3.299, 11.427, 0.0], [-8.247, -8.57, 0.0], [0.0, 0.0, 34.156]], "symbols": ["W", "Se", "Se", "W", "Se", "Se", "W", "Se", "Se", "W", "Se", "Se", "W", "Se", "Se", "W", "Se", "Se", "W", "Se", "Se", "W", "Se", "Se", "W", "Se", "Se", "W", "Se", "Se", "W", "Se", "Se", "W", "Se", "Se", "W", "Se", "Se", "In", "In", "In", "In", "In", "In", "In", "Au", "Au", "Au", "Au", "Au", "Au", "Au", "In", "In", "In", "In", "In", "In", "In", "In", "In", "In", "In", "In", "In", "In", "Au", "Au", "Au", "Au", "Au", "Au", "Au", "In", "In", "In", "In", "In", "In", "In", "In", "In", "In", "In", "In", "In", "In", "Au", "Au", "Au", "Au", "Au", "Au", "Au", "In", "In", "In", "In", "In", "In", "In", "In", "In", "In", "In", "In", "In", "In", "Au", "Au", "Au", "Au", "Au", "Au", "Au", "In", "In", "In", "In", "In", "In", "In"], "positions_A": [[-16.813, -4.243, 25.467], [-16.799, -2.344, 27.141], [-16.819, -2.333, 23.817], [-18.461, -1.388, 25.49], [-18.452, 0.517, 27.156], [-18.461, 0.508, 23.821], [-20.106, 1.464, 25.488], [-20.111, 3.379, 27.139], [-20.106, 3.354, 23.812], [-15.159, -1.382, 25.463], [-15.149, 0.517, 27.129], [-15.166, 0.515, 23.788], [-16.809, 1.461, 25.473], [-16.803, 3.372, 27.134], [-16.802, 3.358, 23.811], [-18.458, 4.317, 25.468], [-18.456, 6.228, 27.132], [-18.458, 6.227, 23.822], [-13.509, 1.467, 25.446], [-13.508, 3.364, 27.124], [-13.501, 3.374, 23.782], [-15.152, 4.319, 25.46], [-15.161, 6.222, 27.137], [-15.141, 6.234, 23.816], [-16.803, 7.184, 25.466], [-16.806, 9.089, 27.132], [-16.803, 9.097, 23.806], [-10.215, 1.465, 25.456], [-10.213, 3.367, 27.129], [-10.218, 3.372, 23.8], [-11.862, 4.326, 25.464], [-11.861, 6.219, 27.151], [-11.856, 6.238, 23.815], [-13.503, 7.183, 25.485], [-13.515, 9.088, 27.15], [-13.496, 9.083, 23.816], [-15.154, 10.042, 25.464], [-15.163, 11.947, 27.123], [-15.155, 11.938, 23.779], [-0.001, -0.006, 21.003], [-2.595, 3.66, 20.926], [-4.468, -0.397, 20.967], [-6.35, -4.491, 20.939], [-5.19, 7.353, 20.968], [-7.074, 3.262, 20.887], [-8.965, -0.81, 20.947], [-4.716, 2.174, 19.906], [-7.289, 5.851, 19.918], [-9.203, 1.774, 19.925], [-2.844, 6.254, 19.953], [-6.589, -1.888, 19.965], [-8.473, -6.005, 19.953], [-2.114, -1.491, 19.945], [-2.356, 1.088, 18.833], [-4.948, 4.761, 18.833], [-6.833, 0.68, 18.833], [-8.718, -3.401, 18.833], [-4.241, -2.993, 18.833], [-9.425, 4.353, 18.833], [-3.063, 8.842, 18.833], [-9.189, 1.768, 16.994], [-8.482, -5.986, 16.994], [-2.121, -1.496, 16.994], [-7.304, 5.85, 16.994], [-2.828, 6.258, 16.994], [-4.712, 2.177, 16.994], [-6.598, -1.904, 16.994], [-2.356, 1.088, 15.929], [-4.948, 4.761, 15.929], [-6.833, 0.68, 15.929], [-8.718, -3.401, 15.929], [-4.241, -2.993, 15.929], [-9.425, 4.353, 15.929], [-3.063, 8.842, 15.929], [0.0, 0.0, 14.86], [-2.592, 3.673, 14.86], [-4.477, -0.408, 14.86], [-6.362, -4.489, 14.86], [-5.184, 7.346, 14.86], [-7.069, 3.265, 14.86], [-8.954, -0.816, 14.86], [-6.833, 0.68, 13.042], [-9.425, 4.353, 13.042], [-3.063, 8.842, 13.042], [-4.948, 4.761, 13.042], [-8.718, -3.401, 13.042], [-2.356, 1.088, 13.042], [-4.241, -2.993, 13.042], [0.0, 0.0, 11.974], [-2.592, 3.673, 11.974], [-4.477, -0.408, 11.974], [-6.362, -4.489, 11.974], [-5.184, 7.346, 11.974], [-7.069, 3.265, 11.974], [-8.954, -0.816, 11.974], [-9.189, 1.768, 10.9], [-8.482, -5.986, 10.9], [-2.121, -1.496, 10.9], [-7.304, 5.85, 10.9], [-2.828, 6.258, 10.9], [-4.712, 2.177, 10.9], [-6.598, -1.904, 10.9], [-4.477, -0.408, 9.074], [-7.069, 3.265, 9.074], [-8.954, -0.816, 9.074], [-2.592, 3.673, 9.074], [-6.362, -4.489, 9.074], [0.0, 0.0, 9.074], [-5.184, 7.346, 9.074], [-9.189, 1.768, 7.941], [-8.482, -5.986, 7.941], [-2.121, -1.496, 7.941], [-7.304, 5.85, 7.941], [-2.828, 6.258, 7.941], [-4.712, 2.177, 7.941], [-6.598, -1.904, 7.941], [-6.833, 0.68, 7.0], [-9.425, 4.353, 7.0], [-3.063, 8.842, 7.0], [-4.948, 4.761, 7.0], [-8.718, -3.401, 7.0], [-2.356, 1.088, 7.0], [-4.241, -2.993, 7.0]]}, "structure_after_dft": {"cell_A": [[-3.299, 11.427, 0.0], [-8.247, -8.57, 0.0], [0.0, 0.0, 34.156]], "symbols": ["W", "Se", "Se", "W", "Se", "Se", "W", "Se", "Se", "W", "Se", "Se", "W", "Se", "Se", "W", "Se", "Se", "W", "Se", "Se", "W", "Se", "Se", "W", "Se", "Se", "W", "Se", "Se", "W", "Se", "Se", "W", "Se", "Se", "W", "Se", "Se", "In", "In", "In", "In", "In", "In", "In", "Au", "Au", "Au", "Au", "Au", "Au", "Au", "In", "In", "In", "In", "In", "In", "In", "In", "In", "In", "In", "In", "In", "In", "Au", "Au", "Au", "Au", "Au", "Au", "Au", "In", "In", "In", "In", "In", "In", "In", "In", "In", "In", "In", "In", "In", "In", "Au", "Au", "Au", "Au", "Au", "Au", "Au", "In", "In", "In", "In", "In", "In", "In", "In", "In", "In", "In", "In", "In", "In", "Au", "Au", "Au", "Au", "Au", "Au", "Au", "In", "In", "In", "In", "In", "In", "In"], "positions_A": [[-16.806, -4.24, 25.558], [-16.8, -2.33, 27.214], [-16.803, -2.342, 23.881], [-18.453, -1.385, 25.546], [-18.451, 0.519, 27.209], [-18.457, 0.516, 23.868], [-20.103, 1.468, 25.544], [-20.116, 3.373, 27.21], [-20.096, 3.375, 23.875], [-15.152, -1.384, 25.538], [-15.145, 0.524, 27.19], [-15.162, 0.512, 23.844], [-16.805, 1.466, 25.535], [-16.798, 3.366, 27.21], [-16.813, 3.377, 23.878], [-18.456, 4.323, 25.561], [-18.456, 6.231, 27.227], [-18.451, 6.232, 23.91], [-13.504, 1.469, 25.505], [-13.5, 3.363, 27.186], [-13.508, 3.381, 23.84], [-15.153, 4.322, 25.538], [-15.146, 6.221, 27.216], [-15.158, 6.233, 23.887], [-16.799, 7.182, 25.565], [-16.798, 9.099, 27.209], [-16.802, 9.077, 23.879], [-10.208, 1.47, 25.527], [-10.217, 3.371, 27.201], [-10.198, 3.382, 23.864], [-11.856, 4.328, 25.526], [-11.854, 6.224, 27.206], [-11.854, 6.238, 23.864], [-13.501, 7.182, 25.547], [-13.507, 9.089, 27.207], [-13.5, 9.082, 23.866], [-15.149, 10.04, 25.53], [-15.16, 11.949, 27.184], [-15.148, 11.94, 23.836], [-0.008, -0.008, 20.906], [-2.587, 3.663, 20.852], [-4.466, -0.411, 20.88], [-6.357, -4.486, 20.861], [-5.182, 7.36, 20.879], [-7.072, 3.265, 20.808], [-8.966, -0.813, 20.87], [-4.71, 2.17, 19.802], [-7.297, 5.858, 19.804], [-9.202, 1.769, 19.805], [-2.837, 6.254, 19.813], [-6.597, -1.894, 19.819], [-8.474, -5.999, 19.815], [-2.118, -1.493, 19.806], [-2.356, 1.088, 18.74], [-4.948, 4.761, 18.74], [-6.833, 0.68, 18.74], [-8.718, -3.401, 18.74], [-4.241, -2.993, 18.74], [-9.425, 4.353, 18.74], [-3.063, 8.842, 18.74], [-9.189, 1.768, 16.926], [-8.482, -5.986, 16.926], [-2.121, -1.496, 16.926], [-7.304, 5.85, 16.926], [-2.828, 6.258, 16.926], [-4.712, 2.177, 16.926], [-6.598, -1.904, 16.926], [-2.356, 1.088, 15.867], [-4.948, 4.761, 15.867], [-6.833, 0.68, 15.867], [-8.718, -3.401, 15.867], [-4.241, -2.993, 15.867], [-9.425, 4.353, 15.867], [-3.063, 8.842, 15.867], [0.0, 0.0, 14.847], [-2.592, 3.673, 14.847], [-4.477, -0.408, 14.847], [-6.362, -4.489, 14.847], [-5.184, 7.346, 14.847], [-7.069, 3.265, 14.847], [-8.954, -0.816, 14.847], [-6.833, 0.68, 13.002], [-9.425, 4.353, 13.002], [-3.063, 8.842, 13.002], [-4.948, 4.761, 13.002], [-8.718, -3.401, 13.002], [-2.356, 1.088, 13.002], [-4.241, -2.993, 13.002], [0.0, 0.0, 11.983], [-2.592, 3.673, 11.983], [-4.477, -0.408, 11.983], [-6.362, -4.489, 11.983], [-5.184, 7.346, 11.983], [-7.069, 3.265, 11.983], [-8.954, -0.816, 11.983], [-9.189, 1.768, 10.921], [-8.482, -5.986, 10.921], [-2.121, -1.496, 10.921], [-7.304, 5.85, 10.921], [-2.828, 6.258, 10.921], [-4.712, 2.177, 10.921], [-6.598, -1.904, 10.921], [-4.477, -0.408, 9.118], [-7.069, 3.265, 9.118], [-8.954, -0.816, 9.118], [-2.592, 3.673, 9.118], [-6.362, -4.489, 9.118], [0.0, 0.0, 9.118], [-5.184, 7.346, 9.118], [-9.189, 1.768, 8.034], [-8.482, -5.986, 8.034], [-2.121, -1.496, 8.034], [-7.304, 5.85, 8.034], [-2.828, 6.258, 8.034], [-4.712, 2.177, 8.034], [-6.598, -1.904, 8.034], [-6.833, 0.68, 6.963], [-9.425, 4.353, 6.963], [-3.063, 8.842, 6.963], [-4.948, 4.761, 6.963], [-8.718, -3.401, 6.963], [-2.356, 1.088, 6.963], [-4.241, -2.993, 6.963]]}}], "run_times": ["starting structure from the learned potential PET-MAD, 2 runs (102 to 123 atoms): 39 to 74 s each on 16 vCPUs (AMD EPYC).", "r²SCAN+rVV10 relaxation in our DFT code, 2 runs (102 to 123 atoms): 404 to 781 s each on 60 vCPUs (AMD EPYC).", "r²SCAN+rVV10 single point in our DFT code, 2 runs (102 to 123 atoms): 193 to 245 s each on 60 vCPUs (AMD EPYC).", "r²SCAN+rVV10 single points on the whole and its two parts in our DFT code, 2 runs (102 to 123 atoms): 185 to 209 s each on 60 vCPUs (AMD EPYC)."]}